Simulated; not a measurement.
{"formula": "Tm2ZnS4", "space_group": "Pnma", "property": "the band gap in LAK, TASK, mTASK or HLE17, semilocal stand-ins for a hybrid", "method": {"name": "a meta-GGA made for gaps, starting from the crystal as relaxed in r²SCAN", "program": "VASP 6.6.1", "settings": {"functional": "mTASK"}, "run_in": "mTASK", "in_general": "Each meta-GGA is self-consistent on the ground state's structure and magnetic order, without spin–orbit coupling. Against measured gaps, our mean signed errors for s–p semiconductors and for insulators over 4.5 eV were: TASK +0.1 and −0.5 eV, mTASK +0.4 and +0.5, LAK −0.2 and −2.4, HLE17 −0.3 and −1.7, and r²SCAN −0.6 and −2.5. All were low for oxides with empty d shells, and TASK averaged −0.7 in oxides and fluorides. VASP gives the levels, and our own scripts find the band edges. Any check in GPAW calls Libxc through a wrapper of our own for LAK and HLE17, and makes some of its PAW files afresh.", "caveats": ["Our PAW files hold the 4f electrons of Tm in the core, as those of a trivalent ion, so its 4f moments and levels are left out unless a method treats that shell by name."]}, "values": {"band_gap_in_mTASK_in_eV": 3.93, "excess_of_the_least_direct_gap_over_the_band_gap_in_mTASK_in_eV": 0.06}, "structure": {"cell": {"a": 13.311, "b": 7.748, "c": 6.253}, "sites": [["Tm", "4a", 0, 0, 0], ["Tm", "4c", 0.2345, 0.25, 0.4962], ["Zn", "4c", 0.4084, 0.25, 0.912], ["S", "4c", 0.0707, 0.25, 0.7442], ["S", "4c", 0.4099, 0.25, 0.2761], ["S", "8d", 0.1681, 0.5121, 0.2436]], "relaxed_in": "r²SCAN", "starting_structure": "a measured one from the Crystallography Open Database"}, "notes_on_the_results": {"notes": ["Band gap in mTASK, by VASP, on the structure that r²SCAN gave: 3.93 eV, indirect, from Γ to a point near k = (0, 0, 0.43). The least direct gap is 3.99 eV, at Γ. Here k is in the reciprocal axes of the conventional cell.", "Band gap in r²SCAN itself, by our DFT code in the ground state: 2.78 eV, direct, at Γ."]}, "run_times": {"this_calculation": ["VASP, mTASK ground state and band-edge search (28 atoms, 18 k-points): 16 min on 16 vCPUs (Intel Xeon)."]}}